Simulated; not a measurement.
{"formula": "Ti9O2N4", "space_group": "P-3c1", "property": "Bader charges", "method": {"name": "r²SCAN, with Bader's analysis of the density", "program": "our DFT code", "known_error": "In our tests on over 100 crystals, our DFT code's and VASP's mean charges of an element differed by 0.01 e in the median, and by about 0.3 e at most, in perchlorates, where our DFT code's match a calculation with all the electrons."}, "notes": ["Sites are numbered by element in the order of the structure's list, and are given only where an element's atoms differ by 0.05 e or more.", "A Bader charge is not an oxidation state: in a salt it's usually smaller, and in an alloy it also counts how the atoms share the space.", "Our own script averages the atoms' charges, and gives any maximum of the density on a bond between two like atoms of a non-metal or metalloid to those atoms.", "Electrons between the atoms, as in an electride, count as an atom's unless the density has a maximum there."], "values": {"mean_charges_e": {"Ti": 1.18, "O": -1.48, "N": -1.92}, "charges_of_unlike_sites_e": {"Ti1": 1.15, "Ti2": 1.2}, "mean_basin_volumes_Å3": {"Ti": 11.3, "O": 9.9, "N": 11.3}}, "structure": {"cell": {"a": 5.17, "c": 14.412}, "sites": [["Ti", "6f", 0.3314, 0, 0.25], ["Ti", "12g", 0.0089, 0.3448, 0.5825], ["O", "4c", 0, 0, 0.1615], ["N", "4d", "1/3", "2/3", 0.1736], ["N", "4d", "1/3", "2/3", 0.4935]], "relaxed_in": "r²SCAN", "starting_structure": "a calculated one from the Alexandria database"}, "ground_state": {"method": "r²SCAN", "program": "our DFT code", "energy_above_hull_meV_per_atom": 42, "magnetic_order": "none"}, "run_times": {"this_property": ["Our DFT code, r²SCAN single point with Bader charges (30 atoms, 400 k-points): 29 s on 16 vCPUs (AMD EPYC)."]}}